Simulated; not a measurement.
{"title": "HF breaking the C–C back bond of (*C)₃CF, on diamond(111), with one F on each top C atom", "sort": "cleavage of a back bond", "process": "chemical etching, by neutral molecules or atoms in a vacuum, with no ions, light or solvent", "equation": "(*C)₃CF + HF(g) → (*C)₂CF₂ + *CH", "notation": "A star marks an atom that is bound to the rest of the solid, a dot a dangling bond, and (g) one molecule or atom in the gas.", "surface": "diamond(111), with one F on each top C atom. It was made from the H-ended face, with F in place of each H.", "molecules": ["HF, hydrogen fluoride"], "series": [{"series": "A molecule breaks one of a surface atom's bonds (the proton's relay: none; the surface: diamond(111), with one F on each top C atom; the site: 1; the bond: to *C (a back bond); the atom's end groups: F; the atom's bonds to the solid: 3)", "what_changes": "the etchant", "here": "HF"}, {"series": "A molecule breaks one of a surface atom's bonds (the etchant: HF; the proton's relay: none; the atom's end groups: F; the atom's bonds to the solid: 3; the kind of bond: one to the solid)", "what_changes": "the surface and its site, and where an atom has unlike bonds the one that breaks", "here": "diamond(111), with one F on each top C atom; site 1; (*C)₃CF; bond to *C (a back bond)"}, {"series": "A molecule breaks one of a surface atom's bonds (the etchant: HF; the proton's relay: none; the surface: diamond(111), with one F on each top C atom; the site: 1; the atom's end groups at first: F; the kind of bond: one to the solid; the earlier steps' gas: F₂)", "what_changes": "the number of earlier steps on that atom", "here": "0, (*C)₃CF, bond to *C (a back bond)"}], "method": {"slab": "The slab was cut from the bulk crystal, with 3 bilayers and an H-capped back. The lowest bilayer and its H are held. For this record DFT relaxed all but the 48 held atoms of the slab's 128 (C₉₆H₁₆F₁₆), in a periodic cell of 10.06 by 10.06 Å at 120° (0.88 nm²) that is 22.5 Å high. The cell's sides and the held atoms' places were set beforehand, with our DFT code, another plane-wave PAW code.", "dft": "Plane-wave PAW DFT in VASP 6.6.1, with a cutoff of 500 eV, a 2×2 mesh of k-points shifted from Γ by 0.5 and 0.5 of a step, Gaussian smearing of 0.01 eV and a dipole correction. Each gas is one molecule in a box, at the same cutoff. The PAW datasets are VASP's C_GW_new, F_GW_new and H_GW, whose projectors are applied in real space on slabs. Structures were converged on r²SCAN+rVV10's own forces, to 0.03 eV/Å unless a doubt says otherwise, by our optimiser, in which a learned potential only chooses the next point. Each energy is then a single point from a fresh start, with its total moment held at a whole number. Where a closed shell on a slab had orbitals that polarise easily, or a narrow gap, a start with opposed moments was tried too, and a triplet if that won, if the gap was narrow or, in r²SCAN+rVV10, if one atom had filled and empty levels close together. A molecule with a small gap was tried at other total moments. Other methods began from r²SCAN+rVV10's moments, and on a slab kept an open shell's total. The lowest state is given, and that search can miss a lower one. The values in HSE06-D3(BJ), rev-vdW-DF2 and RPBE are such single points on r²SCAN+rVV10's structures, and not those methods' own minima or saddles. RPBE has no dispersion term, so can put a state that dispersion binds, as it does a large adsorbed molecule, far too high. Short launches in RPBE start each run, seed its spins, and print the charges of r²SCAN+rVV10's orbitals, which they then hold still. Their energies and forces, of which VASP can warn, aren't used. HSE06's exact exchange is on VASP's coarser grid (PRECFOCK = Fast), which by an estimate puts about 1% of such cases off by 0.02 to 0.05 eV, or over 10% of a small value.", "search": "Paths were searched with the potential PET-MAD (PET-MAD-S 1.6, learned from r²SCAN without spin), with D3(BJ) added. From 3 choices of reacting atoms it relaxed 96 poses with the bonds half made, tried to climb from 2 of them to saddles, and drove the bonds from 10 other starts, and found 8 paths, repeats included. 2 of the lowest paths were then tried in DFT. The record gives one that runs downhill from the gas if there is one, and otherwise the lowest, preferring those without side reactions. Each saddle has a negative curvature in DFT, and was followed down on both sides. A lower path, or another reaction altogether, may exist. Any barrier between the gas and the path's start wasn't searched for in DFT. Beside those counts, a second search from 22 new starts, with another learned potential, offered DFT one further path. The path that is given came from it. The lowest product was also sought by a second search, from new starts.", "clusters": "A value “on a cluster” is the slab's in HSE06-D3(BJ), plus the named method's less HSE06-D3(BJ)'s on C7H16F2, which is cut from each structure around the reacting atoms, with H on its 15 cut bonds. A gas is its own cluster. Those runs are PySCF's, all-electron and scalar-relativistic (X2C), with density fitting and no counterpoise correction. The functionals are in x2c-TZVPPall with added diffuse functions, and the VV10 and rVV10 terms are evaluated on densities that were converged without them. CCSD(T) is on restricted Hartree–Fock orbitals in x2c-TZVPPall, with a frozen core, and without the empty natural orbitals that MP2 and HSE06 hardly fill. MP2 adds those orbitals and the step to x2c-QZVPPall with diffuse functions, without extrapolating. Whatever the cluster leaves out, such as most of a molecule's binding by dispersion, stays the hybrid's. As a test of the cut, the change from r²SCAN+rVV10 to HSE06-D3(BJ) in the barrier differs by 0.15 eV between cluster and slab, or 1% of that value. In six steps of deposition, ωB97M-V's values on a cluster lay a mean 0.07 eV (6%) from its values on the whole slab in our DFT code, mostly binding more, and 0.19 eV (25%) for one adsorption.", "zero_point_terms": "They are harmonic, from the vibrations of 10 atoms at and around the reacting bonds, with all the others held. DFT's are from central differences of 0.03 Å, which soften the turning of an X–H, so that a free H₂'s or HF's reads up to about 200i cm⁻¹. "}, "known_errors": ["Where 17 saddles from the same search were set against experiments, mostly for small molecules on silicon and metals, r²SCAN+rVV10's energy from the gas was off by 0.38 eV on average (70% of their mean size), and too low in 16. Against seven measured activation energies of eliminations from silanes, halodisilanes and germanes in the gas, r²SCAN+rVV10 with zero-point terms was off by 0.18 eV on average (8%), and missed our mark on the changes between like reactions (0.28 eV off, or about 100% of their mean size). On those molecules ωB97M-V (7%) and CCSD(T) (5%) met our marks. The highest step of one atom's removal didn't predict the measured activation energies of eight whole etches of Si and SiO₂, and missed our mark. Three of those, all by halogens or their atoms, had a stage for which no path to a stable product was found, and the other five were off by 0.8 eV on average (about 80%). These checks, and any counts of repeated searches, are from calculations in our DFT code, another code. The quickest 26 of 28 steps that were searched afresh in both codes had the same sort of outcome, though in one a search found only a part of the path. Their r²SCAN+rVV10 barriers and other energies differed by a mean 0.018 eV (under 2%), and by at most 0.05 eV but for two reaction energies (0.13 and 0.28 eV), whose searches probably found different products. The other 2 weren't compared.", "In a random 44 steps with a whole barrier, a harder search from another seed moved that by a mean 0.04 eV (3%), and lowered no highest saddle by over 0.05 eV, but in two it found only a barrier 0.3 or 0.5 eV (5 or 48%) higher. Of eight with a partial or stray path, it lowered one by 1.05 eV (75% of those barriers' mean). Of 11 with no barrier, it gave a saddle in one. ", "Energies are electronic ones, extrapolated to no smearing, with no zero-point, thermal or entropy terms and no spin–orbit coupling. They hold for this slab and coverage, and the slab's size wasn't varied for this case."], "reacting_bonds": {"mechanism_searched": "The reacting C atom gains F, and the C atom from which it parts gains H.", "site_and_mechanism": "directly", "bonds_to_form": ["C81–F129", "C77–H130"], "bonds_to_break": ["F129–H130", "C81–C77"]}, "outcome": "One saddle was found on the path.", "values": [{"quantity": "barrier", "definition": "The energy of the saddle less that of the path's start.", "eV": {"r²SCAN+rVV10": 9.86, "CCSD(T) on a cluster": 10.62, "HSE06-D3(BJ)": 10.35, "rev-vdW-DF2": 9.81, "RPBE": 10.59, "ωB97M-V on a cluster": 10.5}, "agreement": "The slab's 3 methods with dispersion span 0.54 eV, or 5% of r²SCAN+rVV10's value.", "zero_point_term_to_add_eV": {"r²SCAN+rVV10": -0.01}}, {"quantity": "saddle's energy from the gas", "definition": "The energy of the saddle less that of the reactants apart. It's negative where the saddle lies below the gas's level.", "eV": {"r²SCAN+rVV10": 9.74, "CCSD(T) on a cluster": 10.56, "HSE06-D3(BJ)": 10.28, "rev-vdW-DF2": 9.72, "RPBE": 10.64, "ωB97M-V on a cluster": 10.43}, "agreement": "The slab's 3 methods with dispersion agree on the sign, and span 0.56 eV, or 6% of r²SCAN+rVV10's value. RPBE, without dispersion, has the same sign as r²SCAN+rVV10.", "zero_point_term_to_add_eV": {"r²SCAN+rVV10": 0.02}}, {"quantity": "reverse barrier", "definition": "The energy of the saddle less that of the path's end.", "eV": {"r²SCAN+rVV10": 1.82, "CCSD(T) on a cluster": 2.29, "HSE06-D3(BJ)": 2.09, "rev-vdW-DF2": 1.67, "RPBE": 1.64, "ωB97M-V on a cluster": 2.23}, "agreement": "The slab's 3 methods with dispersion span 0.42 eV, or 23% of r²SCAN+rVV10's value.", "zero_point_term_to_add_eV": {"r²SCAN+rVV10": -0.19}}, {"quantity": "largest rise", "definition": "Each method's own largest rise from one state to a later one, between the reactants and the products, among the states that it calculated. In r²SCAN+rVV10 it's from the path's start to the saddle.", "eV": {"r²SCAN+rVV10": 9.86, "CCSD(T) on a cluster": 10.62, "HSE06-D3(BJ)": 10.35, "rev-vdW-DF2": 9.81, "RPBE": 10.64, "ωB97M-V on a cluster": 10.5}, "agreement": "The slab's 3 methods with dispersion span 0.54 eV, or 5% of r²SCAN+rVV10's value.", "zero_point_term_to_add_eV": {"r²SCAN+rVV10": -0.01}}, {"quantity": "adsorption energy", "definition": "The energy of the path's start less that of the reactants apart. It's negative where the gas binds, before it reacts. Only places near the reacting sites were searched.", "eV": {"r²SCAN+rVV10": -0.12, "CCSD(T) on a cluster": -0.06, "HSE06-D3(BJ)": -0.07, "rev-vdW-DF2": -0.08, "RPBE": 0.05, "ωB97M-V on a cluster": -0.07}, "agreement": "The slab's 3 methods with dispersion agree on the sign, and span 0.05 eV, or 42% of r²SCAN+rVV10's value. RPBE, without dispersion, has the opposite sign to r²SCAN+rVV10.", "zero_point_term_to_add_eV": {"r²SCAN+rVV10": 0.03}}, {"quantity": "reaction energy", "definition": "The energy of the path's end less that of the reactants apart. It's negative where the step releases energy. The product is the minimum in which this path ends, and may not be the lowest.", "eV": {"r²SCAN+rVV10": 7.92, "CCSD(T) on a cluster": 8.27, "HSE06-D3(BJ)": 8.19, "rev-vdW-DF2": 8.06, "RPBE": 9.0, "ωB97M-V on a cluster": 8.2}, "agreement": "The slab's 3 methods with dispersion agree on the sign, and span 0.27 eV, or 3% of r²SCAN+rVV10's value. RPBE, without dispersion, has the same sign as r²SCAN+rVV10.", "zero_point_term_to_add_eV": {"r²SCAN+rVV10": 0.21}}], "rate_constants": {"about": "log₁₀ of rates in s⁻¹ over one saddle at one site, by harmonic transition-state theory. Each takes its method's energies, and r²SCAN+rVV10's quantum vibrations of the atoms that the zero-point terms cover, with those under 50 cm⁻¹ raised to that. The spread is that of the methods with dispersion. It isn't the whole error, since tunnelling, other paths, anharmonic motion and the other atoms' entropy are left out. None is given where a barrier is too low for the theory, or from a molecule that the method binds by under 3kT. They haven't been checked against measurements, and aren't rates of growth or etching.", "tables": [{"of": "From the gas over the saddle. It's for a free site and an ideal gas at 1 Torr, and holds while adsorbed molecules mostly desorb again. None is given where they would mostly fill the site.", "rates": [{"celsius": 25, "log10_per_second": {"r²SCAN+rVV10": -162.3, "CCSD(T) on a cluster": -176.2, "HSE06-D3(BJ)": -171.5, "rev-vdW-DF2": -162.0, "RPBE": -177.5, "ωB97M-V on a cluster": -174.0}, "spread_in_decades": 14.2}, {"celsius": 250, "log10_per_second": {"r²SCAN+rVV10": -91.6, "CCSD(T) on a cluster": -99.6, "HSE06-D3(BJ)": -96.9, "rev-vdW-DF2": -91.5, "RPBE": -100.3, "ωB97M-V on a cluster": -98.3}, "spread_in_decades": 8.1}, {"celsius": 600, "log10_per_second": {"r²SCAN+rVV10": -54.0, "CCSD(T) on a cluster": -58.7, "HSE06-D3(BJ)": -57.1, "rev-vdW-DF2": -53.9, "RPBE": -59.2, "ωB97M-V on a cluster": -58.0}, "spread_in_decades": 4.8}]}, {"of": "From the path's start over the saddle. The molecule can desorb instead, so this doesn't rank gases by how readily they react.", "rates": [{"celsius": 25, "log10_per_second": {"r²SCAN+rVV10": -155.8, "CCSD(T) on a cluster": null, "HSE06-D3(BJ)": null, "rev-vdW-DF2": null, "RPBE": null, "ωB97M-V on a cluster": null}}]}, {"of": "Backwards from the path's end over the saddle.", "rates": [{"celsius": 25, "log10_per_second": {"r²SCAN+rVV10": -14.7, "CCSD(T) on a cluster": -22.7, "HSE06-D3(BJ)": -19.3, "rev-vdW-DF2": -12.1, "RPBE": -11.6, "ωB97M-V on a cluster": -21.7}, "spread_in_decades": 10.6}, {"celsius": 250, "log10_per_second": {"r²SCAN+rVV10": -2.6, "CCSD(T) on a cluster": -7.2, "HSE06-D3(BJ)": -5.2, "rev-vdW-DF2": -1.2, "RPBE": -0.8, "ωB97M-V on a cluster": -6.6}, "spread_in_decades": 6.0}, {"celsius": 600, "log10_per_second": {"r²SCAN+rVV10": 3.9, "CCSD(T) on a cluster": 1.2, "HSE06-D3(BJ)": 2.3, "rev-vdW-DF2": 4.8, "RPBE": 4.9, "ωB97M-V on a cluster": 1.5}, "spread_in_decades": 3.6}]}]}, "notes": ["A separate search over sites and conformers found no product of this equation alone that lies more than 0.05 eV below this path's."], "states": {"about": "All of these are r²SCAN+rVV10's, unless a key names another method. An atom's number is its place in the cell, and a bonded neighbour is any atom within about 1.3 times the sum of the covalent radii, which at a saddle can be a mere contact. Energies count from the surface before the step, with any arriving gas far away. An imaginary wavenumber is from DFT's curvature along a direction that the optimiser's model gave, so its size is roughly a lower limit. Stiff vibrations are the harmonic ones above 1300 cm⁻¹, of the atoms around the reacting bonds alone. A slab's gap and edges are those of the whole thin slab at its k-points, surface states and underside included, so they aren't the material's own. Those points omit Γ, so they can overstate even the slab's gap, and serve only to compare states. Where a molecule has no bound empty level, its LUMO is a state of its box. The dipole is the whole cell's, and is positive where its positive end is on top. Bader's charges are from VASP's smooth valence density, in basins that critic2 found, and in tests lay up to 0.23 e from those of our DFT code (about 6% of Si's, and 10% of H's). ", "in_order": [{"state": "the surface before the step", "is": "a minimum", "lengths_Å": {"C81–C77": 1.54}, "bonded_neighbours_Å": {"C77": "C81 1.54, C82 1.54, C93 1.54, C49 1.54", "C81": "F113 1.36, C65 1.54, C80 1.54, C77 1.54"}, "bader_charges_e": {"C77": -0.02, "C81": 0.64}, "gap_eV": {"r²SCAN+rVV10": 3.08, "HSE06-D3(BJ)": 3.47}, "band_edges_from_the_vacuum_eV": {"r²SCAN+rVV10": {"highest_filled": -8.28, "lowest_empty": -5.2}, "HSE06-D3(BJ)": {"highest_filled": -9.03, "lowest_empty": -5.56}}, "dipole_e_Å": -2.31}, {"state": "the arriving gas", "is": "a molecule of HF", "lengths_Å": {"F129–H130": 0.92}, "stiff_vibrations_per_cm": [4055], "bonded_neighbours_Å": {"F129": "H130 0.92", "H130": "F129 0.92"}, "bader_charges_e": {"F129": -0.77, "H130": 0.77}, "homo_lumo_gap_eV": {"r²SCAN+rVV10": 9.72, "HSE06-D3(BJ)": 10.73}}, {"state": "the path's start", "is": "a minimum", "energy_eV": -0.12, "lengths_Å": {"C81–F129": 4.23, "C77–H130": 3.53, "F129–H130": 0.92, "C81–C77": 1.54}, "stiff_vibrations_per_cm": [4035], "bonded_neighbours_Å": {"C77": "C81 1.54, C82 1.54, C93 1.54, C49 1.55", "C81": "F113 1.37, C65 1.54, C80 1.54, C77 1.54", "F129": "H130 0.92", "H130": "F129 0.92"}, "bader_charges_e": {"C77": -0.02, "C81": 0.62, "F129": -0.78, "H130": 0.78, "sum over the atoms from the gas": 0.0}, "gap_eV": {"r²SCAN+rVV10": 3.09, "HSE06-D3(BJ)": 3.51}, "dipole_e_Å": -2.7}, {"state": "the saddle", "is": "a saddle", "energy_eV": 9.74, "lengths_Å": {"C81–F129": 1.91, "C77–H130": 1.16, "F129–H130": 1.45, "C81–C77": 2.26}, "angles_deg": {"H130–F129–C81": 44, "C77–C81–F129": 72, "F129–H130–C77": 142, "C81–C77–H130": 26}, "imaginary_wavenumber_per_cm": 749, "stiff_vibrations_per_cm": [1337, 2294], "bonded_neighbours_Å": {"C77": "H130 1.16, C93 1.51, C82 1.51, C49 1.53", "C81": "F113 1.31, H130 1.32, C65 1.54, C80 1.54", "F129": "none", "H130": "C77 1.16, C81 1.32"}, "bader_charges_e": {"C77": -0.15, "C81": 0.86, "F129": -0.52, "H130": 0.21, "sum over the atoms from the gas": -0.31}, "gap_eV": {"r²SCAN+rVV10": 2.4, "HSE06-D3(BJ)": 3.31}, "dipole_e_Å": -2.46}, {"state": "the path's end", "is": "a minimum", "energy_eV": 7.92, "lengths_Å": {"C81–F129": 1.32, "C77–H130": 1.03, "F129–H130": 1.85, "C81–C77": 2.48}, "stiff_vibrations_per_cm": [1582, 3711], "bonded_neighbours_Å": {"C77": "H130 1.03, C49 1.49, C82 1.51, C93 1.51", "C81": "F129 1.32, F113 1.33, C80 1.64, C65 1.65", "F129": "C81 1.32", "H130": "C77 1.03"}, "bader_charges_e": {"C77": 0.07, "C81": 1.3, "F129": -0.65, "H130": -0.04, "sum over the atoms from the gas": -0.69}, "gap_eV": {"r²SCAN+rVV10": 3.01, "HSE06-D3(BJ)": 3.41}, "dipole_e_Å": -2.26}]}, "structures": {"about": "Positions in Å of the reacting groups and the atoms that hold them, with the vacuum along +z. The minima and saddles are r²SCAN+rVV10's. The slab is periodic in its plane, so two bonded atoms may be printed a cell apart.", "the path's start": "C49 0.00 5.81 9.67; C65 2.52 5.81 11.21; C77 0.00 5.81 11.21; C80 1.26 3.63 11.21; C81 1.26 5.08 11.71; C82 0.00 7.26 11.71; C93 -1.26 5.08 11.71; F113 1.26 5.08 13.08; F129 -0.03 5.84 15.66; H130 0.03 5.80 14.74", "the saddle": "C49 -0.01 5.81 9.69; C65 2.57 5.79 11.31; C77 -0.16 5.90 11.21; C80 1.31 3.59 11.31; C81 1.64 4.86 12.12; C82 -0.06 7.33 11.70; C93 -1.35 5.10 11.70; F113 2.23 4.52 13.23; F129 0.54 5.50 13.55; H130 0.49 5.53 12.10", "the path's end": "C49 -0.06 5.84 9.62; C65 2.60 5.77 11.41; C77 -0.14 5.89 11.11; C80 1.33 3.58 11.41; C81 1.69 4.83 12.41; C82 -0.03 7.29 11.67; C93 -1.30 5.10 11.67; F113 2.35 4.45 13.49; F129 0.71 5.40 13.09; H130 0.75 5.38 11.24"}, "run_times": ["search for the step's paths with the learned potential PET-MAD and D3(BJ) (130 atoms): 3,652 s on 16 vCPUs (AMD EPYC).", "starts for a second search with the learned potential PET-MAD and D3(BJ) (130 atoms): 184 s on 8 vCPUs (Intel Xeon).", "searches for saddles and their ends with a learned potential, and not DFT (130 atoms): 6 s on one shared H100.", "single points on a second search's paths with the learned potential PET-MAD and D3(BJ) (130 atoms): 23 s on 4 vCPUs (Intel Xeon).", "search for the lowest product with the learned potential PET-MAD and D3(BJ) (130 atoms): 317 s on 16 vCPUs (Intel Xeon).", "first guesses at the step's saddles with the learned potential PET-MAD and D3(BJ) (130 atoms): 277 s on 16 vCPUs (Intel Xeon).", "relaxations with a learned potential, and not DFT (130 atoms): 56 s on one shared H100.", "checks of the proposed structures with the learned potential PET-MAD and D3(BJ) (130 atoms): 23 s on 8 vCPUs (Intel Xeon).", "single points of a molecule or a capped cluster in HSE06-D3(BJ), ωB97M-V, r²SCAN+rVV10, in a triple-zeta basis, in PySCF, 5 runs (2 to 25 atoms): 10 to 233 s each on 8 vCPUs (AMD EPYC).", "CCSD(T) of a molecule or a capped cluster in a triple-zeta basis, with MP2 in a quadruple-zeta one, in PySCF, 4 runs (23 to 25 atoms): 425 to 1,341 s each on 16 vCPUs (AMD EPYC, Intel Xeon).", "CCSD(T) of a molecule or a capped cluster in a triple-zeta basis, with MP2 in a quadruple-zeta one, in PySCF (2 atoms): 10 s on 8 vCPUs (AMD EPYC)."]}